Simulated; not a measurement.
{"formula": "Rh2Pt", "space_group": "Pnma", "property": "electric field gradients and quadrupole couplings", "method": {"name": "r²SCAN", "program": "our DFT code", "known_error": "In our tests on 74 crystals, 83 quadrupole couplings of various elements lay typically 10% from the measured ones, and within 25% four times in five, though small ones can be far off."}, "notes": ["The gradients are for atoms at rest. Vzz is the tensor's principal value of largest size. A site's number counts its element's sites in the structure's order. The gradients are calculated with harder PAW data than usual, which can change the gradients at elements other than Pt by about a tenth.", "Spin–orbit coupling is left out, which can move the gradients at and beside Pt. In our tests it moved some heavy elements' by next to nothing, and Bi's in Bi₂Se₃ by over half.", "The gradient at Pt is what is left of large parts that cancel. In our repeats of gradients over 0.3 × 10²¹ V/m² that passed our other checks, our DFT code's and VASP's sizes differed by over a quarter at 3 of 36 sites of Pd and 12 of 55 of Pt."], "caution": "Some of these results are doubtful; see the notes after them.", "values": {"sites": {"Rh1": {"Vzz_1e21_V_per_m2": -0.64, "asymmetry": 0.97}, "Rh2": {"Vzz_1e21_V_per_m2": null}}}, "structure": {"cell": {"a": 5.442, "b": 3.846, "c": 8.161}, "sites": [["Rh", "4c", 0.1236, 0.25, 0.0826], ["Rh", "4c", 0.1244, 0.25, 0.7528], ["Pt", "4c", 0.1264, 0.25, 0.4147]], "relaxed_in": "r²SCAN", "starting_structure": "a calculated one from the Open Quantum Materials Database"}, "ground_state": {"method": "r²SCAN", "program": "our DFT code", "energy_above_hull_meV_per_atom": 3, "magnetic_order": "none"}, "notes_on_the_results": {"notes": ["In 10²¹ V/m², Vzz comes out as +0.28 (asymmetry 0.66) at Rh2. That isn't given as a value, since it changes much with the k-points.", "At Pt, a coarser mesh of k-points changes the gradient by 25%.", "By Löwdin's projections, Pt's d orbitals hold 8.84 electrons, and dxy + dx²−y² − (dxz + dyz)/2 − dz² is −0.01, with z along the axis of Vzz. These counts move charge from anions to cations, so they compare only between sites with like neighbours, and to about 0.03 electron. A positive imbalance makes Vzz more positive, but uneven p orbitals, which aren't counted, often outweigh it.", "At Rh1, a coarser mesh of k-points may change the gradient by up to a quarter, or by 0.04 × 10²¹ V/m² where it is small.", "Where the asymmetry is near 1, Vzz's sign and axis say little."]}, "run_times": {"this_property": ["Our DFT code, r²SCAN single point with electric field gradients (12 atoms, 1,080 k-points, 800 eV cutoff): 38 s on 16 vCPUs (AMD EPYC).", "Our DFT code, r²SCAN single point with electric field gradients (12 atoms, 528 k-points, 800 eV cutoff): 75 s on 4 vCPUs (AMD EPYC).", "Our DFT code, r²SCAN single point (12 atoms, 528 k-points): 47 s on 4 vCPUs (AMD EPYC).", "Together these used 18 vCPU-minutes."]}}